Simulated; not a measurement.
{"material": "amorphous Nb₆₁Ti₃₉ oxide", "nominal_atomic_percent": {"Nb": 18.46, "O": 69.74, "Ti": 11.8}, "how_its_cells_were_made": "The learned potential PET-MAD-S 1.6 cooled 6 melts of about 98 atoms (starting temperature 2900 to 3900 K) at 65 to 85 K/ps, with its pressure corrected to DFT's, to 45% of their starting temperature, and then to 300 K in a few ps. VASP, in r²SCAN+rVV10 without spin, then relaxed each glass's atoms and volume at 0 K. Springs kept the hot anions from pairing. So fast a quench leaves more disorder than a real glass has, and the composition may really crystallise or unmix.", "cell": "Number 3 of 6. One cell's values scatter about the glass's.", "atoms_in_the_cell": {"Nb": 18, "O": 69, "Ti": 12}, "structure": {"method": "A learned potential's quench, last relaxed in r²SCAN+rVV10 by our DFT code.", "cubic_cell_side_angstrom": 11.051, "positions_angstrom": {"Nb": [[1.54, 3.08, 2.57], [1.31, 9.31, 10.24], [9.14, 1.71, 11.05], [5.81, 0.43, 10.54], [4.97, 4.98, 6.41], [9.9, 1.16, 7.46], [11.0, 0.93, 4.39], [1.59, 5.09, 5.66], [0.68, 3.32, 9.15], [8.36, 6.35, 8.59], [6.93, 8.37, 1.57], [2.05, 0.16, 7.43], [3.58, 7.7, 0.75], [4.87, 2.47, 3.87], [8.55, 9.29, 5.5], [3.25, 10.2, 3.57], [6.19, 1.54, 7.16], [2.57, 5.91, 9.05]], "O": [[2.54, 10.94, 9.27], [1.48, 7.68, 0.55], [1.23, 7.14, 6.18], [10.68, 5.01, 5.94], [10.47, 8.88, 10.74], [1.84, 4.5, 7.47], [1.32, 10.68, 0.36], [4.16, 5.64, 8.02], [7.23, 1.58, 0.01], [8.33, 4.27, 4.61], [1.91, 8.79, 4.32], [3.42, 3.01, 2.8], [9.86, 10.64, 3.91], [7.96, 1.98, 7.33], [4.26, 3.77, 5.15], [2.35, 2.59, 9.76], [9.9, 2.16, 5.67], [8.57, 5.16, 10.02], [0.66, 1.47, 8.24], [6.69, 10.32, 1.51], [4.4, 0.63, 3.45], [10.85, 2.39, 3.18], [4.55, 8.25, 7.26], [8.82, 3.43, 1.21], [7.44, 10.08, 4.22], [0.36, 9.75, 8.54], [0.9, 6.13, 3.92], [1.68, 0.42, 3.79], [3.39, 1.03, 6.73], [6.59, 7.54, 3.16], [3.0, 6.65, 2.27], [5.45, 1.39, 9.04], [8.87, 7.41, 4.57], [1.68, 1.89, 1.2], [9.94, 7.31, 8.2], [10.13, 3.3, 7.94], [6.17, 3.33, 2.86], [2.19, 9.39, 6.84], [1.28, 4.62, 1.65], [3.54, 9.33, 2.01], [10.5, 8.8, 5.87], [1.63, 3.6, 4.61], [0.05, 8.04, 2.64], [6.87, 7.37, 8.83], [4.19, 0.75, 0.4], [8.09, 1.58, 3.17], [7.89, 5.37, 2.46], [3.23, 8.87, 10.39], [1.02, 5.07, 9.79], [3.5, 6.1, 10.61], [6.13, 10.69, 7.21], [5.93, 1.73, 5.31], [7.42, 8.47, 6.65], [8.19, 7.25, 0.58], [1.7, 7.52, 8.73], [0.42, 0.35, 6.2], [3.35, 6.16, 5.59], [9.0, 10.69, 6.73], [10.37, 6.11, 1.11], [5.47, 7.74, 0.58], [6.08, 9.86, 9.69], [4.26, 9.22, 4.82], [9.34, 0.91, 9.33], [8.18, 5.17, 7.19], [9.48, 0.44, 1.2], [10.72, 2.8, 10.59], [8.77, 9.09, 2.09], [6.27, 5.94, 5.44], [5.69, 3.53, 7.27]], "Ti": [[8.19, 10.88, 2.68], [0.32, 8.25, 7.48], [9.95, 8.04, 1.13], [7.6, 6.22, 4.16], [1.22, 6.44, 2.04], [2.51, 1.07, 10.82], [8.0, 3.38, 2.99], [9.35, 3.96, 6.29], [8.81, 5.32, 0.8], [3.23, 8.13, 5.91], [6.05, 8.97, 7.93], [0.38, 7.87, 4.47]]}}, "density": {"method": "The volume that VASP's r²SCAN+rVV10 gave after the learned potential's quench.", "known_error": "It was 4% from the measured density (root mean square) in 45 oxide glasses and dense films.", "g_per_cm3": 4.12}, "thermal_conductivity": {"method": "Calculated by the harmonic theory of Allen and Feldman, in r²SCAN+rVV10 without spin, by our plane-wave PAW DFT code. That relaxed the cell's atoms again at its volume, to 0.003 eV/Å, and found its force constants by perturbation theory, at 500 eV and Γ. They were interpolated to 4×4×4 wavevectors, with the long-ranged forces of the Born charges. A mode's diffusivity sums its couplings to the others by the heat flux, and we gave that sum's delta function a Gaussian's standard deviation of 1.1 meV, which is four spacings of the lower half of the modes. The modes have Bose–Einstein statistics, and the structure is frozen at every temperature. Anharmonicity, the long free paths of sound waves, any electrons' heat and a film's interfaces are left out.", "known_error": "It usually reads low, and it failed its check on films. For about 55 bulk oxide glasses at room temperature, it gave a median 0.8 of the measured value, and 0.65 to 1.1 for eight in ten. About a quarter of those were measured as diffusivities, which we multiplied by our own heat capacities. For 19 oxide and nitride films the median was 0.8 too, but that range was 0.5 to 1.6, and it predicted the changes between one laboratory's films no better than assuming none. In–Zn and In–Ga–Zn oxides read 0.45 to 0.75, and no oxide of Hf or Zr could be checked. Other temperatures are nearly unchecked, and the cold values can be much lower still, as Si₃N₄'s was at 100 K.", "at_300_k_w_per_m_k": 0.834, "along_x_y_and_z_at_300_k_w_per_m_k": [0.766, 0.905, 0.833], "by_temperature_w_per_m_k": {"100 K": 0.417, "150 K": 0.577, "200 K": 0.691, "250 K": 0.773, "300 K": 0.834, "400 K": 0.915, "500 K": 0.962, "600 K": 0.991}}, "dielectric_response": {"method": "Perturbation theory in r²SCAN+rVV10 by our DFT code, on a shifted 2×2×2 mesh, with the ions' part from the harmonic modes at Γ. One soft mode can dominate that part in a cell.", "known_error": "These weren't themselves checked against measurements. In 356 oxide cells both constants were a median 2% above those of a method in VASP, whose static constant erred by about 25% against measured oxides. That one was 1.6 to 1.8 times too high for five of nine films with much La or Zr, and only 0.4 to 0.6 of the four highest measured constants, those of Nb₂O₅, SrTa₂O₆, LaLuO₃ and a bismuth borate.", "electronic_dielectric_constant": 4.79, "static_dielectric_constant": 22.8, "mean_born_charges_e": {"Nb": 6.25, "O": -2.57, "Ti": 5.38}}, "run_times": ["r²SCAN+rVV10 relaxation, perturbation theory with a field and Allen–Feldman sums in our DFT code (99 atoms): 497 s on 16 vCPUs (AMD EPYC)."]}